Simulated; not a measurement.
{"formula": "La3Ni2Ga2", "space_group": "Pbcm", "property": "plasma frequency and Fermi velocity", "method": {"name": "r²SCAN", "program": "The DFT code and BoltzTraP2 26.3.1", "known_error": "In our tests on 28 metals, its plasma frequencies missed the measured ones by 13% in the median and were mostly too high, most of all in the magnets Fe and FeSn, at 1.7 and 2.6 times the measured."}, "notes": ["BoltzTraP2 interpolated the bands from 1056 irreducible k-points. The sums over the Fermi surface are at 300 K, without spin–orbit coupling. The plasma frequency is Drude's, unscreened. All electrons are taken to have one mean free path λ, which isn't calculated. Correlations that make electrons heavier are left out."], "values": {"plasma_frequency_eV": 1.75, "rms_fermi_velocity_1e5_m_per_s": 1.97, "resistivity_times_mean_free_path_1e-16_ohm_m2": 34.3, "lowest_plasma_frequency_eV": 1.37, "highest_plasma_frequency_eV": 1.95, "resistivity_times_mean_free_path_along_best_axis_1e-16_ohm_m2": 28.1, "resistivity_times_mean_free_path_along_worst_axis_1e-16_ohm_m2": 50.1}, "structure": {"cell": {"a": 5.717, "b": 8.341, "c": 13.132}, "sites": [["La", "4d", 0.179, 0.253, 0.25], ["La", "8e", 0.3361, 0.5992, 0.5946], ["Ni", "8e", 0.1036, 0.5361, 0.0874], ["Ga", "4c", 0.1477, 0.25, 0], ["Ga", "4d", 0.3115, 0.6058, 0.25]], "relaxed_in": "r²SCAN", "starting_structure": "a calculated one from the Materials Project"}, "ground_state": {"method": "r²SCAN", "program": "dft", "energy_above_hull_meV_per_atom": 9, "magnetic_order": "none"}, "notes_on_the_results": {"notes": ["The plasma frequency is 1.95 eV along b, 1.88 along c and 1.37 along a, with a root mean square of 1.75. On their own k-mesh, these sums have 0.67 states per eV and atom at the Fermi level.", "The resistivity times λ is 28.1 × 10⁻¹⁶ Ω m² along b, 31.3 along c and 50.1 along a, with a harmonic mean of 34.3."]}, "run_times": {"this_property": ["r²SCAN single point with band energies, 10 runs (28 atoms, 105 k-points): from 40 s (bands at 30 k-points) to 4.0 min (bands at 320 k-points) on 16 vCPUs (AMD EPYC), summing to 26 min.", "BoltzTraP2, band interpolation and Boltzmann transport, 5 runs (28 atoms): from 3 s (13 bands, 30 irreducible k-points) to 7 s (16 bands, 1,056 irreducible k-points) on 4 vCPUs, summing to 19 s.", "Together these used 6.8 vCPU-hours."]}}